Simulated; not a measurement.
{"formula": "Rb3PaO4", "space_group": "P2/c", "property": "band gap", "method": {"name": "HSE06, without phonons or spin–orbit coupling, but for the values that name the coupling", "program": "dft", "known_error": "In our three tests on gaps that end in an empty f level, HSE06 without spin–orbit coupling lay 0 to 1.1 eV above the measured optical gap."}, "notes": ["HSE06's band edges were sought on its k-mesh, at points where the ground state's bands lie at or near their edges, and where its own levels pointed to a narrower gap. So a place that symmetry doesn't fix is usually taken from those bands, and is only rough.", "The change that spin–orbit coupling makes to the gap is from HSE06 made self-consistent with it.", "Coordinates of k are in the reciprocal axes of the conventional cell.", "The remaining notes are on the crystal's structure and ground state.", "Few compounds of Pa have been made, so a missing competing phase is likelier than usual."], "structure": {"cell": {"a": 6.919, "b": 7.826, "c": 6.394, "beta": 108.93}, "sites": [["Rb", "2e", 0, 0.1185, 0.25], ["Rb", "2e", 0, 0.6265, 0.25], ["Rb", "2f", 0.5, 0.3886, 0.25], ["Pa", "2f", 0.5, 0.8867, 0.25], ["O", "4g", 0.2963, 0.3002, 0.572], ["O", "4g", 0.3288, 0.0861, 0.0044]], "relaxed_in": "r²SCAN", "starting_structure": "a guess, made by putting other elements into another crystal's structure, and relaxing or resizing it with learned potentials"}, "values": {"band_gap_eV": 4.53, "gap_type": "indirect", "valence_top_at": "near k = (0.43, 0, −0.44)", "conduction_bottom_at": "Γ", "least_direct_gap_eV": 4.64, "least_direct_gap_at": "Γ", "band_gap_with_spin_orbit_eV": 4.36, "least_direct_gap_with_spin_orbit_eV": 4.41}, "ground_state": {"method": "r²SCAN", "program": "dft", "energy_above_hull_meV_per_atom": 0, "band_gap_eV": 3.6, "band_gap_with_spin_orbit_eV": 3.39, "magnetic_order": "none"}, "run_times": {"this_property": ["HSE06 single point with band energies, 2 runs (16 atoms, 20 k-points): 67 s (bands at 3 k-points) and 2.2 min (bands at 9 k-points) on 16 vCPUs (Intel Xeon).", "HSE06+SOC single point with band energies (16 atoms, 20 k-points, bands at 3 k-points): 5.8 min on 32 vCPUs (Intel Xeon).", "Together these used 4.0 vCPU-hours."]}}